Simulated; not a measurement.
{"formula": "Y3Ni8Sn", "space_group": "R3m", "property": "relaxed structure and formation energy", "method": {"name": "r²SCAN", "program": "dft", "known_error": "On magnetic metals in our tests, it missed measured formation enthalpies by 0.08 eV per atom and volumes by 2% on average. Its competing phases and elements may have used any of our builds. Put on one zero, their energies agreed within 0.13 meV per atom in nine of ten, but about one magnetic run in fifty ended in another state."}, "notes": ["A learned potential took the relaxation's first steps, and DFT finished it. No distortion of lower symmetry was looked for, except any that an order of spins or orbitals brings, so the crystal may be unstable against one.", "The values with spin–orbit coupling rest on a further run, with no atom moved and the spins started along c. All the others leave it out.", "The hull is built from a list of measured and predicted phases of these elements, in the same method. Most of those were relaxed by a learned potential and then loosely by DFT, which in a few left the potential's cell as it was.", "In our tests the cohesive energies of 22 transition metals missed by 0.4 eV per atom on average, and a compound carries its elements' errors in proportion.", "The states at the Fermi level are averaged over about 0.1 eV.", "A label such as Y1 counts that element's sites, in the structure's order.", "The formation energy is relative to hcp Y (ferromagnetic in r²SCAN, unlike the real metal; the moments lower that metal by about 40 meV per Y atom), ferromagnetic fcc Ni and grey Sn.", "Our list of phases has no other structure of this formula, so none was compared.", "r²SCAN puts grey tin, the reference for Sn, about 0.1 eV per atom too far below white tin, the metal (against the real difference in Mehl et al., arXiv:2010.07168). So a metal's formation energy can be about 0.1 eV too high for each Sn atom, as our fit to measured intermetallics also finds, with a wide scatter. That changes its energy above the hull only where elemental Sn is a competing phase."], "caution": "Some of these results are doubtful; see the notes after them.", "structure": {"cell": {"a": 5.002, "c": 24.446}, "sites": [["Y", "3a", 0, 0, 0], ["Y", "3a", 0, 0, 0.1273], ["Y", "3a", 0, 0, 0.5083], ["Ni", "3a", 0, 0, 0.3148], ["Ni", "3a", 0, 0, 0.8148], ["Ni", "9b", 0.1668, 0.8332, 0.3985], ["Ni", "9b", 0.1673, 0.8327, 0.8991], ["Sn", "3a", 0, 0, 0.6327]], "relaxed_in": "r²SCAN", "before_relaxation": {"source": "a calculated one from the Alexandria database", "space_group": "R3m", "cell": {"a": 5.051, "c": 24.723}, "sites": [["Y", "3a", 0, 0, 0], ["Y", "3a", 0, 0, 0.1276], ["Y", "3a", 0, 0, 0.5087], ["Ni", "3a", 0, 0, 0.3153], ["Ni", "3a", 0, 0, 0.8152], ["Ni", "9b", 0.1665, 0.8335, 0.399], ["Ni", "9b", 0.1673, 0.8327, 0.8992], ["Sn", "3a", 0, 0, 0.6329]]}}, "values": {"formation_energy_eV_per_atom": -0.351, "energy_above_hull_meV_per_atom": 77, "cohesive_energy_eV_per_atom": 4.75, "band_gap_eV": 0.0, "states_at_fermi_level_per_eV_per_atom": 0.8, "unenhanced_sommerfeld_coefficient_mJ_per_K2_per_mol_of_atoms": 1.88, "density_g_per_cm3": 8.04, "volume_Å3_per_atom": 14.72, "magnetic_order": "ferromagnetic", "kind_of_order_is_decided_in_this_method": false, "net_moment_μB_per_formula_unit": 0.35, "formation_energy_with_spin_orbit_eV_per_atom": -0.351, "band_gap_with_spin_orbit_eV": 0.0, "states_at_fermi_level_with_spin_orbit_per_eV_per_atom": 0.81, "dimensions_of_bonding": 3, "is_polar": true, "nearest_neighbours_Å": {"Ni–Ni": 2.47, "Ni–Sn": 2.82, "Y–Ni": 2.86}, "neighbours": {"Y1": "12 Ni (3 at 2.86, 3 at 2.92 and 6 at 2.96 Å), 3 Sn at 3.01 Å and 1 Y at 3.11 Å", "Y2": "12 Ni (9 at 2.93 and 3 at 2.94 Å) and 4 Y at 3.11 Å", "Y3": "12 Ni (6 at 2.87, 3 at 2.96 and 3 at 3.05 Å), 1 Sn at 3.04 Å and 3 Y at 3.11 Å", "Ni1": "6 Ni (3 at 2.47 and 3 at 2.50 Å), 3 Sn at 2.91 Å and 3 Y at 2.92 Å [icosahedron]", "Ni2": "6 Ni (3 at 2.49 and 3 at 2.52 Å) and 6 Y (3 at 2.93 and 3 at 2.96 Å) [icosahedron]", "Ni3": "6 Ni (1 at 2.49 and 5 at 2.50 Å), 1 Sn at 2.82 Å and 5 Y (2 at 2.93, 2 at 2.96 and 1 at 3.05 Å) [icosahedron]", "Ni4": "6 Ni at 2.47 to 2.52 Å, 4 Y (1 at 2.86, 2 at 2.87 and 1 at 2.94 Å) and 2 Sn at 2.99 Å [icosahedron]", "Sn": "12 Ni (3 at 2.82, 3 at 2.91 and 6 at 2.99 Å) and 4 Y (3 at 3.01 and 1 at 3.04 Å)"}, "lowest_mixture_of_other_formulas": [{"formula": "Y2Ni7", "space_group": "R-3m", "share_of_atoms": 0.75, "formation_energy_eV_per_atom": -0.335, "structure_is_from": "the Materials Project"}, {"formula": "YNiSn", "space_group": "Pnma", "share_of_atoms": 0.25, "formation_energy_eV_per_atom": -0.708, "structure_is_from": "the Materials Project"}], "energy_above_that_mixture_meV_per_atom": 77}, "notes_on_the_results": {"notes": ["The magnetic order is undecided, since the lowest states are too close to rank with confidence. DFT often gives a metal weak moments that the real one lacks, so this one's may not be real."]}, "run_times": {"relaxation_and_ground_state": ["The learned potential PET-OMat, first guess at the structure, which DFT may not use (12 atoms): 7 s on 4 vCPUs (Intel Xeon).", "r²SCAN single point, 12 runs (12 atoms): from 19 s (196 k-points, light settings) to 71 s (196 k-points, spin-polarised, light settings) on 4 vCPUs (Intel Xeon), summing to 8.9 min.", "r²SCAN single point, 3 runs (12 atoms, spin-polarised): from 26 s to 35 s (both of those: 196 k-points, light settings) on 16 vCPUs, summing to 95 s.", "r²SCAN relaxation (12 atoms, 256 k-points, spin-polarised, 5 steps): 26 s on 16 vCPUs (AMD EPYC).", "r²SCAN single point with band energies (12 atoms, 500 k-points, bands at 150 k-points, spin-polarised): 32 s on 16 vCPUs (AMD EPYC).", "r²SCAN single point with density of states (12 atoms, 108 k-points, 864-point k-mesh for the density of states, spin-polarised): 18 s on 16 vCPUs (AMD EPYC).", "r²SCAN+SOC single point with density of states (12 atoms, 108 k-points, 864-point k-mesh for the density of states): 32 s on 16 vCPUs (AMD EPYC).", "Together these used 90 vCPU-minutes."]}}